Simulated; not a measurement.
{"formula": "AgOCN", "space_group": "P2_1/m", "property": "surface energy and band edges", "of": {"face": "(0 0 1)", "termination": "O, with C at 1.09 Å and N at 2.21 Å beneath it as cut"}, "method": {"name": "r²SCAN+rVV10 on a slab, with HSE06 for the band edges that are marked so", "program": "dft", "known_error": "In our tests on ten faces, ionisation energies were on average 0.4 eV off in HSE06 and 0.8 in r²SCAN, and up to 1.1 and 1.7 too low (MgO), and seven faces' affinities 0.3 and 0.4 eV off on average, and up to 0.9 and 1.2; the surface energy is untested."}, "notes": ["The band edges are the crystal's own, and leave out the face's states in the gap.", "Layers, chains or molecules can stay where the learned potential left them, with forces under the limit, so the outer atoms' moves are unsure.", "The cut isn't flat, but goes round some atoms.", "The cut breaks only long contacts, 20.0 Ag–O (2.93 Å) per nm², for the two new faces together.", "The slab is bare and stoichiometric. A learned potential (PET-OMat) chose its cut and starting positions, from which r²SCAN+rVV10 relaxed it, with its middle held. A reconstruction may have been missed.", "The remaining notes are on the crystal's structure and ground state.", "r²SCAN+rVV10 puts Cu's and Ag's filled d levels too high, so such a compound's gap is typically 0.6 to 1.1 eV too narrow, and can close."], "caution": "The crystal's structure or ground state is in some doubt; see the notes after the results.", "values": {"surface_energy_J_per_m2": 0.37, "ionisation_energy_eV": 7.65, "electron_affinity_eV": 4.34, "ionisation_energy_hse06_eV": 8.34, "electron_affinity_hse06_eV": 3.89, "gap_at_face_eV": 3.16, "filled_surface_states_above_valence_top_eV": 0.15, "tensile_surface_stress_averaged_over_directions_N_per_m": 0.0, "outer_atoms_move_out_from_slab_middle_A": {"O": -0.05}}, "structure": {"cell": {"a": 3.275, "b": 6.113, "c": 5.605, "beta": 86.41}, "sites": [["Ag", "2a", 0, 0, 0], ["C", "2e", 0.3186, 0.25, 0.4239], ["O", "2e", 0.4402, 0.25, 0.6191], ["N", "2e", 0.2045, 0.25, 0.2248]], "relaxed_in": "r²SCAN+rVV10", "starting_structure": "a measured one from the Crystallography Open Database", "slab": {"atoms": 32, "thickness_A": 22.4, "surface_cell": {"a": 3.27, "b": 6.11, "gamma": 90.0}}}, "ground_state": {"method": "r²SCAN+rVV10", "program": "dft", "energy_above_hull_meV_per_atom": 241, "magnetic_order": "none"}, "notes_on_the_results": {"notes": ["The remaining notes are on the crystal's structure and ground state.", "Its volume ends 6% smaller than in the measured structure from which it began. The calculation leaves out thermal and zero-point expansion.", "Learned potentials relaxed some other structures of this formula and put them higher, and DFT didn't calculate them, so one may still be lower."]}, "run_times": {"this_property": ["The learned potential PET-OMat, first guess at the structure, which DFT may not use (8 atoms): 12 s on 4 vCPUs (Intel Xeon).", "The learned potential PET-OMat, screening and relaxations of candidate slabs, 3 runs (at most 128 atoms): from 77 s (1 face) to 9.3 min (13 faces) on 16 vCPUs, summing to 13 min.", "r²SCAN+rVV10 relaxation in a fixed cell, 6 runs (cell with vacuum): from 10 s (32 atoms, 15 k-points, 2 steps) to 32 s (48 atoms, 9 k-points, 7 steps) on 16 vCPUs, summing to 2.0 min.", "r²SCAN+rVV10 single point, 6 runs (cell with vacuum): from 11 s (32 atoms, 16 k-points) to 22 s (48 atoms, 16 k-points) on 16 vCPUs, summing to 93 s.", "r²SCAN+rVV10 single point, 6 runs: from 6 s (8 atoms, 144 k-points) to 15 s (32 atoms, 6 k-points, cell with vacuum) on 4 vCPUs, summing to 69 s.", "r²SCAN+rVV10 single point with band energies, 3 runs (cell with vacuum): from 20 s (32 atoms, 28 k-points, bands at 28 k-points) to 34 s (48 atoms, 16 k-points, bands at 22 k-points) on 16 vCPUs (AMD EPYC), summing to 87 s.", "r²SCAN+rVV10 single point with band energies, 2 runs (8 atoms, bands at 1 k-point): 4 s (54 k-points) and 5 s (72 k-points) on 4 vCPUs (AMD EPYC).", "HSE06 single point with band energies (8 atoms, 54 k-points, bands at 1 k-point): 9 s on 16 vCPUs (AMD EPYC).", "HSE06 single point, 3 runs (cell with vacuum): from 91 s (24 atoms, 8 k-points) to 2.6 min (32 atoms, 6 k-points) on 16 vCPUs (AMD EPYC), summing to 5.8 min.", "Together these used 6.4 vCPU-hours.", "These runs were for 3 cuts of its faces together."]}}